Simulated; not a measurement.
{"formula": "Hf2TiNi4As4", "space_group": "Pm", "property": "relaxed structure and formation energy", "method": {"name": "r²SCAN", "program": "dft", "known_error": "On compounds other than oxides and halides in our tests, it missed measured formation enthalpies by 0.06 eV per atom and volumes by 1.6% on average. Its competing phases and elements may have used any of our builds. Put on one zero, their energies agreed within 0.13 meV per atom in nine of ten, but about one magnetic run in fifty ended in another state."}, "notes": ["A learned potential took the relaxation's first steps, and DFT finished it. No distortion of lower symmetry was looked for, except any that an order of spins or orbitals brings, so the crystal may be unstable against one.", "The values with spin–orbit coupling rest on a further run, with no atom moved. All the others leave it out.", "The hull is built from a list of measured and predicted phases of these elements, in the same method. Most of those were relaxed by a learned potential and then loosely by DFT, which in a few left the potential's cell as it was.", "In our tests the cohesive energies of 22 transition metals missed by 0.4 eV per atom on average, and a compound carries its elements' errors in proportion.", "The states at the Fermi level are averaged over about 0.1 eV.", "A label such as Hf1 counts that element's sites, in the structure's order."], "structure": {"cell": {"a": 6.363, "b": 3.74, "c": 7.114, "beta": 90.27}, "sites": [["Hf", "1a", 0, 0, 0], ["Hf", "1a", 0.4941, 0, 0.142], ["Ti", "1b", 0.5482, 0.5, 0.5146], ["Ni", "1a", 0.4092, 0, 0.7629], ["Ni", "1a", 0.8908, 0, 0.3816], ["Ni", "1b", 0.1769, 0.5, 0.2656], ["Ni", "1b", 0.6611, 0.5, 0.8844], ["As", "1a", 0.2598, 0, 0.4606], ["As", "1a", 0.782, 0, 0.6922], ["As", "1b", 0.2811, 0.5, 0.9246], ["As", "1b", 0.7904, 0.5, 0.2089]], "relaxed_in": "r²SCAN", "before_relaxation": {"source": "a calculated one from the Open Quantum Materials Database", "space_group": "Pm", "cell": {"a": 6.362, "b": 3.753, "c": 7.185, "beta": 90.37}, "sites": [["Hf", "1a", 0, 0, 0], ["Hf", "1a", 0.4934, 0, 0.1393], ["Ti", "1b", 0.552, 0.5, 0.5111], ["Ni", "1a", 0.4113, 0, 0.7596], ["Ni", "1a", 0.8913, 0, 0.3808], ["Ni", "1b", 0.1785, 0.5, 0.2636], ["Ni", "1b", 0.6638, 0.5, 0.8817], ["As", "1a", 0.2625, 0, 0.4588], ["As", "1a", 0.7878, 0, 0.6899], ["As", "1b", 0.2803, 0.5, 0.9195], ["As", "1b", 0.7904, 0.5, 0.2068]]}}, "values": {"formation_energy_eV_per_atom": -0.763, "energy_above_hull_meV_per_atom": 24, "cohesive_energy_eV_per_atom": 5.08, "band_gap_eV": 0.0, "states_at_fermi_level_per_eV_per_atom": 0.19, "unenhanced_sommerfeld_coefficient_mJ_per_K2_per_mol_of_atoms": 0.44, "density_g_per_cm3": 9.21, "volume_Å3_per_atom": 15.39, "magnetic_order": "none", "formation_energy_with_spin_orbit_eV_per_atom": -0.762, "band_gap_with_spin_orbit_eV": 0.0, "states_at_fermi_level_with_spin_orbit_per_eV_per_atom": 0.19, "dimensions_of_bonding": 3, "is_polar": true, "nearest_neighbours_Å": {"Ni–As": 2.32, "Hf–As": 2.59, "Ti–As": 2.65}, "neighbours": {"Hf1": "5 As (1 at 2.59, 2 at 2.64 and 2 at 2.74 Å), 6 Ni at 2.81 to 3.11 Å and 2 Hf at 3.30 and 3.38 Å [1 more As at 3.66 Å]", "Hf2": "5 As (2 at 2.70, 1 at 2.72 and 2 at 2.78 Å), 6 Ni at 2.75 to 3.04 Å, 2 Ti at 3.26 Å and 2 Hf at 3.30 and 3.38 Å [1 more As at 3.69 Å]", "Ti": "5 As (2 at 2.65, 1 at 2.67 and 2 at 2.70 Å), 6 Ni (3 at 2.72, 1 at 2.95 and 2 at 3.03 Å) and 2 Hf at 3.26 Å [1 more As at 3.38 Å]", "Ni1": "4 As (2 at 2.34, 1 at 2.35 and 1 at 2.43 Å), 2 Ni at 2.61 Å, 2 Ti at 2.72 Å and 2 Hf at 2.75 and 3.11 Å [NiAs₄ tetrahedron, angles 102 to 116°]", "Ni2": "4 As (3 at 2.32 and 1 at 2.41 Å), 2 Ni at 2.74 Å, 2 Hf at 2.81 and 3.04 Å and 2 Ti at 3.03 Å [NiAs₄ tetrahedron, angles 94 to 115°]", "Ni3 and Ni4": "4 As at 2.39 to 2.52 Å, 2 Ni at 2.61 to 2.74 Å, 4 Hf at 2.83 to 2.97 Å and 1 Ti at 2.72 to 2.95 Å [NiAs₄ tetrahedron, angles 96 to 120°]", "As1": "4 Ni (1 at 2.35, 2 at 2.39 and 1 at 2.41 Å), 2 Ti at 2.65 Å and 1 Hf at 2.72 Å", "As2": "4 Ni (1 at 2.32, 1 at 2.43 and 2 at 2.44 Å), 1 Hf at 2.59 Å and 2 Ti at 2.70 Å", "As3": "4 Ni (2 at 2.34, 1 at 2.44 and 1 at 2.52 Å) and 4 Hf (2 at 2.64 and 2 at 2.78 Å)", "As4": "4 Ni (2 at 2.32, 1 at 2.45 and 1 at 2.49 Å), 1 Ti at 2.67 Å and 4 Hf (2 at 2.70 and 2 at 2.74 Å)"}, "shortest_distances_of_other_pairs_Å": {"Ti–Ti": 3.74}, "lowest_mixture_of_other_formulas": [{"formula": "HfTi2Ni4As4", "space_group": "Pm", "share_of_atoms": 0.5, "formation_energy_eV_per_atom": -0.776, "structure_is_from": "OQMD"}, {"formula": "Hf3Ni3As4", "space_group": "I-43d", "share_of_atoms": 0.341, "formation_energy_eV_per_atom": -0.851, "structure_is_from": "Alexandria"}, {"formula": "Hf3Ni7As4", "space_group": "C2/m", "share_of_atoms": 0.159, "formation_energy_eV_per_atom": -0.669, "structure_is_by_analogy": true}], "energy_above_that_mixture_meV_per_atom": 22}, "notes_on_the_results": {"notes": ["Through its 5 As, Hf1 shares edges with 4 Hf and 6 Ni, and corners with 4 Hf (Hf–As–Hf 134 to 136°), 4 Ti and 8 Ni. Through its 5 As, Hf2 shares edges with 4 Hf, 2 Ti and 6 Ni, and corners with 4 Hf (Hf–As–Hf 134 to 136°) and 8 Ni. Through its 5 As, Ti shares edges with 2 Hf, 2 Ti and 6 Ni, and corners with 4 Hf and 8 Ni. Through its 4 As, Ni1 shares edges with 2 Hf, 2 Ti and 2 Ni, and corners with 6 Hf and 8 Ni (Ni–As–Ni 106 to 128°). Through its 4 As, Ni2 shares edges with 2 Hf, 2 Ti and 2 Ni, and corners with 6 Hf, 2 Ti and 8 Ni (Ni–As–Ni 107 to 129°). Through their 4 As, Ni3 and Ni4 each share edges with 4 Hf, 1 Ti and 2 Ni, and corners with 2 Hf, 3 Ti and 8 Ni (Ni–As–Ni 100 to 129°).", "The formation energy is relative to hcp Hf, ω-Ti (lower in r²SCAN than its usual form), ferromagnetic fcc Ni and black As (not its usual form).", "The crystal lies 24 meV per atom above another structure of this formula, one from OQMD in space group Pm too but with its atoms arranged differently. That structure has a formation energy of −0.787 eV per atom and 15.3 Å³ per atom, and is listed with 11 atoms in its primitive cell. On its own mesh of k-points, that structure's gap is zero in r²SCAN.", "No lower state came from starting with parallel or opposed spins.", "It has no gap, as the valence and conduction bands overlap, by at least 0.28 eV.", "With spin–orbit coupling it has no gap, as the valence and conduction bands overlap by at least 0.27 eV. Without it there is none, as they overlap by at least 0.28 eV. The two overlaps come from different k-points, so a change in them needn't all be the coupling's."]}, "run_times": {"relaxation_and_ground_state": ["The learned potential PET-OMat, first guess at the structure, which DFT may not use (11 atoms): 9 s on 4 vCPUs (Intel Xeon).", "r²SCAN single point, 4 runs (11 atoms): from 23 s (224 k-points, light settings) to 33 s (48 k-points, spin-polarised) on 4 vCPUs (AMD EPYC), summing to 1.8 min.", "r²SCAN single point, 8 runs: from 15 s (11 atoms, 192 k-points, spin-polarised, light settings) to 53 s (22 atoms, 112 k-points, spin-polarised, light settings) on 16 vCPUs (AMD EPYC), summing to 3.9 min.", "r²SCAN relaxation (11 atoms, 216 k-points, 5 steps): 24 s on 16 vCPUs (AMD EPYC).", "r²SCAN single point with band energies, 3 runs (11 atoms, 252 k-points): from 16 s (bands at 43 k-points) to 78 s (bands at 1,234 k-points) on 16 vCPUs (AMD EPYC), summing to 2.1 min.", "r²SCAN single point with band energies (11 atoms, 252 k-points, bands at 27 k-points): 47 s on 4 vCPUs (AMD EPYC).", "r²SCAN single point with density of states (11 atoms, 96 k-points, 768-point k-mesh for the density of states): 18 s on 16 vCPUs (AMD EPYC).", "r²SCAN+SOC single point with density of states (11 atoms, 96 k-points, 768-point k-mesh for the density of states): 81 s on 16 vCPUs (AMD EPYC).", "r²SCAN+SOC single point with band energies (11 atoms, 96 k-points, bands at 15 k-points): 32 s on 16 vCPUs (AMD EPYC).", "Together these used 2.5 vCPU-hours."]}}